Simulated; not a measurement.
{"formula": "TaMo2Cr", "space_group": "P4mm", "property": "orbital make-up of the electronic states", "method": {"name": "r²SCAN, with Löwdin's projections of the states", "program": "our DFT code", "known_error": "In our tests on 61 crystals, our DFT code and VASP agreed within 0.05 eV on a centre and 1 point on a share nine times in ten, but another choice of orbitals often changes a share by 10 to 60% of itself, and typically moves a centre by 0.1 eV, or by 0.3 for an early metal's d and 0.7 for a metal's p."}, "notes": ["Our DFT code projects the states on free atoms' orbitals, made orthogonal by Löwdin's method, and our own script averages over energy, so counts and shares are approximate.", "A shell's centre is the mean energy of the middle 80% of its filled states, over all its element's atoms, and its marks are the means around their 10% and 90% points. Its count includes its share of the bonds, so a formally empty shell has one too.", "Energies are from the Fermi level, and states are counted down to −17 eV. A shell may have gaps between its marks, so its centre is a mean and needn't be a level. Weight in a distant band can pull a mark far out, and the centre too.", "Densities of states are of both spins, and are converged to about 5%, except beside narrow peaks and in dips. Those at the Fermi level are averaged over about 0.1 eV, so beside a steep edge they take in its tail.", "The rest of the states lies in shells that aren't named, such as most elements' outer s, or in no orbital, as between the atoms. Most metals' empty p shells aren't projected on, so their neighbours' counts and shares take in part of that weight.", "These states are calculated without spin–orbit coupling, which would split Ta 5d.", "The remaining notes are on the crystal's structure and ground state.", "r²SCAN puts the magnetic metals Cr, Fe and Co too low in energy beside many of their compounds, so one that has been made can seem unstable, most of all where that element is among its competing phases.", "r²SCAN can give a metal moments that are too large, or that the real one lacks, and can choose the wrong order."], "values": {"filled_shells": {"Ta 5d": {"electrons_per_atom": 3.9, "centre_eV": -2.43, "lower_mark_eV": -4.4, "upper_mark_eV": -0.8}, "Mo 4d": {"electrons_per_atom": 5.2, "centre_eV": -2.62, "lower_mark_eV": -4.4, "upper_mark_eV": -0.9}, "Cr 3d": {"electrons_per_atom": 5.1, "centre_eV": -1.86, "lower_mark_eV": -3.7, "upper_mark_eV": -0.6}}, "states_at_the_fermi_level_per_eV_per_atom": 0.45, "mean_states_per_eV_per_atom_in_ranges_from_the_fermi_level": {"−1.5 to 0 eV": 1.09, "−0.3 to 0 eV": 0.48, "0 to 0.3 eV": 0.54, "0 to 1.5 eV": 0.76}, "shares_at_the_fermi_level_percent": {"Mo 4d": 34, "Cr 3d": 34, "Ta 5d": 13, "the rest": 18}, "states_at_the_fermi_level_per_eV_per_atom_of_its_element": {"Ta 5d": 0.24, "Mo 4d": 0.31, "Cr 3d": 0.61}}, "structure": {"cell": {"a": 3.118, "c": 6.253}, "sites": [["Ta", "1a", 0, 0, 0], ["Mo", "1a", 0, 0, 0.4849], ["Mo", "1b", 0.5, 0.5, 0.7336], ["Cr", "1b", 0.5, 0.5, 0.2479]], "relaxed_in": "r²SCAN", "starting_structure": "a calculated one from the Alexandria database"}, "ground_state": {"method": "r²SCAN", "program": "our DFT code", "energy_above_hull_meV_per_atom": 147, "magnetic_order": "antiferromagnetic"}, "notes_on_the_results": {"notes": ["Within 1.5 eV of the Fermi level the density of states, per eV and atom and averaged over about 0.1 eV, is highest (1.80) at −1.20 eV. It stays above half of that from −2.83 to −0.58 eV, which reaches beyond those 1.5 eV. Within 1.5 eV of the Fermi level it is lowest (0.42) at +0.60 eV."]}, "run_times": {"this_property": ["Our DFT code, r²SCAN single point with density of states (8 atoms, 363 k-points, 2,646-point k-mesh for the density of states, spin-polarised): 54 s on 16 vCPUs (Intel Xeon)."]}}